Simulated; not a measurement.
{"formula": "In3Te", "space_group": "Imma", "property": "optical response and colour of a metal", "method": {"name": "r²SCAN+rVV10", "program": "dft", "known_error": "In our tests on 21 metals, its reflectance near 633 nm missed the measured one by 4 percentage points in the median, but by 19 to 28 in copper, TiN and AuAl₂, and in an earlier test by 38 in VN."}, "notes": ["The spectrum is that of independent particles, without local fields or spin–orbit coupling. The free electrons' damping isn't calculated, but taken as 0.1 eV. The transitions between bands are smeared by 0.1 eV, and their lifetimes, which would smooth peaks and dips, are left out.", "A reflectance is a flat surface's at normal incidence, and the colour is that of its mirror reflection in daylight. They and ε are means over polarisations. The film is free-standing and has that mean ε, and the sunlight is AM1.5G. The sphere is far smaller than the wavelength, and a value for a range is a mean over photon energy.", "The lowest plasmon is taken as the first energy at which ε₁ rises through zero with an ε₂ under 2, or under 5 if that zero is sharp. The strongest peak of energy loss can lie far higher. Over 8 eV ε₁ often grazes zero, so the plasmon can be many eV wide, and another zero could have counted. Its energy hasn't been tested against measurement."], "caution": "The crystal's structure or ground state is in some doubt; see the notes after the results.", "structure": {"cell": {"a": 8.324, "b": 8.37, "c": 6.52}, "sites": [["In", "4e", 0, 0.25, 0.0958], ["In", "8g", 0.25, 0.0135, 0.25], ["Te", "4e", 0, 0.25, 0.6383]], "relaxed_in": "r²SCAN+rVV10", "starting_structure": "a calculated one from the Alexandria database"}, "values": {"unscreened_plasma_energy_of_free_electrons_eV": 4.88, "least_unscreened_plasma_energy_over_polarisations_eV": 4.32, "polarisation_of_plasmon_and_onset": "along b", "lowest_plasmon_eV": 12.25, "interband_onset_eV": null, "reflectance_percent": {"450 nm": 69, "550 nm": 66, "633 nm": 63, "650 nm": 62}, "permittivity_at_633_nm": {"ε1": -2.5, "ε2": 31}, "interband_ε2": {"0.5 eV": 78, "0.75 eV": 43, "1 eV": 39, "1.25 eV": 29, "1.5 eV": 26, "2 eV": 31, "3 eV": 13, "5 eV": 4.7}, "plasmonic_quality_−ε1/ε2_at_633_nm": 0.08, "colour_CIELAB": {"L*": 85, "a*": -1, "b*": -2, "C*": 3}, "sunlight_absorbed_by_an_opaque_piece_percent": 34, "daylight_through_a_10_nm_film_percent": 14, "width_of_hyperbolic_range_eV": 0.0, "absorption_of_a_small_sphere_in_water_um2_per_um3": {"400 to 700 nm": 11, "700 to 1350 nm": 4.4}, "mean_interband_ε2_from_800_to_2500_nm": 39}, "ground_state": {"method": "r²SCAN+rVV10", "program": "dft", "energy_above_hull_meV_per_atom": 54, "magnetic_order": "none"}, "notes_on_the_results": {"notes": ["The free electrons' plasma energy is 4.88 eV (4.8 along a, 5.4 along b and 4.3 along c). The plasmon is given for light polarised along b, where the crystal conducts best. With the transitions between bands, the lowest plasmon lies at 12.25 eV, where that polarisation's ε₁ rises through zero and ε₂, with the free electrons' part, is 0.32.", "For light polarised along b, the ε₂ of the transitions between bands is already over 1 at 0.3 eV, the lowest energy that is looked at, so no onset is given. A clear window, in which it stays under 1 just above the plasmon, is looked for only where the plasmon lies under 5 eV.", "At 633 nm, by axis, ε is −11 + 31i along a, −8.3 + 31i along b and 12 + 32i along c. Depending on the polarisation, it reflects 67% along a, 65% along b and 57% along c, a contrast of 10 points.", "The absorption of a small sphere of it in water has no strong, clear peak between 0.5 and 5 eV, but rises to 103 μm² per μm³ by 5 eV. The sphere's plasmon needs ε₁ near −3.5 and a small ε₂.", "From 1.11 eV to 2.35 eV, ε₁ is negative for one polarisation and positive for another. But to count as hyperbolic it has to be larger in size than ε₂ in both, and no such range is 0.05 eV wide. Within that stretch it comes nearest at 1.36 eV, where ε is −12 + 31i along a, −13 + 32i along b and 8.0 + 19i along c.", "The remaining notes are on the crystal's structure and ground state.", "The crystal's relaxation moved far from the starting structure.", "The crystal's relaxation began in space group Pnma with 16 atoms in the primitive cell, and ended within 0.03 Å of the higher symmetry of space group Imma."]}, "run_times": {"this_property": ["r²SCAN+rVV10 single point with independent-particle optics (8 atoms, 256 k-points, 128-point k-mesh for the optics, 118 bands, k·p interpolation between the k-points): 87 s on 4 vCPUs (AMD EPYC)."]}}